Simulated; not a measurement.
{"formula": "KFe2S3", "space_group": "Cmcm", "property": "band gap and magnetic moments under pressure", "method": {"name": "r²SCAN, from cells of slightly less and more volume with the shape and atoms relaxed, at 0 K", "program": "dft", "known_error": "In our tests of r²SCAN on nine mostly stiff crystals without moments, the gap's dE/d ln V was on average 1.0 eV from the measured one and its dE/dP 7 meV per GPa, though a soft crystal's error per GPa can be many times that, and those tests say nothing of a magnet's slopes."}, "notes": ["The remaining notes are on the crystal's structure and ground state.", "r²SCAN can choose the wrong magnetic order, or give one to a crystal that really has none."], "caution": "Some of these results are doubtful; see the notes after them.", "structure": {"cell": {"a": 9.016, "b": 11.21, "c": 5.464}, "sites": [["K", "4c", 0, 0.1709, 0.25], ["Fe", "8e", 0.352, 0, 0], ["S", "4c", 0, 0.6157, 0.25], ["S", "8g", 0.2199, 0.8877, 0.25]], "relaxed_in": "r²SCAN", "starting_structure": "a measured one from the Crystallography Open Database"}, "values": {"gap_slope_with_pressure_meV_per_GPa": -57.0, "gap_slope_with_log_volume_eV": 1.07, "least_direct_gap_slope_with_log_volume_eV": 0.85, "log_moment_slope_with_log_volume": 0.21, "hydrostatic_bulk_modulus_GPa": 18.8}, "ground_state": {"method": "r²SCAN", "program": "dft", "energy_above_hull_meV_per_atom": 0, "band_gap_eV": 1.34, "magnetic_order": "antiferromagnetic"}, "notes_on_the_results": {"notes": ["With 2% less and more volume (steps of 0.02 in ln V), and the shape and atoms relaxed, in the same magnetic order, the pressure changes by +0.40 and −0.35 GPa, which is a bulk modulus of 18.8 GPa. Each 1% of volume changes a by 0.29%, b by 0.57% and c by 0.14%.", "The r²SCAN gap changes by −22 meV when squeezed and by +21 meV when stretched, so dE/d ln V is 1.07 eV and dE/dP is −57.0 meV per GPa.", "The least direct gap changes by −20 meV when squeezed and by +14 meV when stretched, so its dE/d ln V is 0.85 eV and its dE/dP is −45.2 meV per GPa.", "The integral of the spin density's size, which is 1.16 μB per atom, changes by −0.44% when squeezed and by +0.42% when stretched, so d ln m/d ln V is 0.21.", "A slope of under 1 eV in the volume is within the method's error, so even its sign is unsure.", "The remaining notes are on the crystal's structure and ground state.", "Without a U, the gap in r²SCAN of a compound with moments on an open d shell can be several times too narrow."]}, "run_times": {"this_property": ["r²SCAN relaxation in a fixed cell, 7 runs (24 atoms, 64 k-points, spin-polarised): from 22 s (1 step) to 46 s (4 steps) on 16 vCPUs (AMD EPYC), summing to 4.0 min.", "r²SCAN single point with band energies, 3 runs (24 atoms, 64 k-points, bands at 37 k-points, spin-polarised): 37 to 50 s each on 16 vCPUs (AMD EPYC), summing to 2.1 min.", "Together these used 97 vCPU-minutes."]}}